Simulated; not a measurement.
{"formula": "La2O3", "space_group": "Ia-3", "property": "a calculation that gave no result", "of": "relaxed structure and ground state", "method": {"name": "HSE06", "program": "VASP 6.6.1", "in_general": "The crystal is relaxed with density functional theory in VASP, a plane-wave PAW code, using HSE06, a hybrid functional with a quarter of exact exchange at short range, with spin. DFT starts from a learned potential's guess (PET-MAD or PET-OMat) where that lies near the starting structure, and from the starting structure too where the guess goes far. A few collinear magnetic orders are tried wherever a moment survives, and the relaxation keeps the starting symmetry unless such an order lowers it. All this is at 0 K, for perfectly ordered crystals, without zero-point energy, spin–orbit coupling, a Hubbard U or long-range dispersion forces. VASP gives the energies, forces and stresses, and our own optimiser moves the atoms and the cell, with the stress corrected for the finite cutoff."}, "notes": ["Its times may leave out other runs that it had begun."], "structure": {"relaxed_in": null, "starting_structure": "a calculated one from the Materials Project", "before_relaxation": {"space_group": "Ia-3", "cell": {"a": 11.36}, "sites": [["La", "8a", 0, 0, 0], ["La", "24d", 0.2785, 0, 0.25], ["O", "48e", 0.1021, 0.1395, 0.6283]]}}, "notes_on_the_results": {"notes": ["The electrons did not reach self-consistency."]}, "run_times": {"this_calculation": ["The learned potential PET-MAD, first guess at the structure, which DFT may not use (40 atoms): 15 s on 4 vCPUs (AMD EPYC).", "VASP, r²SCAN single point, with its SCF unconverged, 2 runs (40 atoms, 2×2×2 k-mesh, spin-polarised, light settings): 3.9 to 4.2 h each on 4 vCPUs (AMD EPYC).", "VASP, check of an input that wasn't run, unfinished: 2 s on 4 vCPUs (AMD EPYC).", "Together these used 32 vCPU-hours."]}}